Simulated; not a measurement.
{"property": "hyperfine couplings of a paramagnetic defect, as ESR and ENDOR would see them", "host": "rutile SnO₂", "formula": "SnO2", "defect": "N on a site of O next to N on a site of O", "symbol": "N_O–N_O", "charge": 0, "spin_S": "1", "method": "Every coupling is calculated by DFT, and not measured, in the plane-wave PAW program VASP 6.6.1 (a patched build), with the tensors as in Szász, Hornos, Marsman and Gali (Phys. Rev. B 88, 075202). Each is under its method's name: the screened hybrid HSE06; DD-PBE0, an unscreened hybrid with a share of 1/ε∞ = 0.243 of exact exchange (with ε∞ from r²SCAN in our DFT code); the meta-GGA r²SCAN; or the GGA PBEsol. With less exact exchange a trapped carrier tends to spread further. The cell has 120 sites, on r²SCAN's lattice from our DFT code, with the Γ point alone, a cutoff of 400 eV and the PAW files N, O and Sn_d_GW. The starting structure and the spin came from an earlier search over sites, shapes and spins, in r²SCAN and HSE06 in our DFT code. HSE06 relaxed it at that spin, aiming at forces under 0.05 eV/Å. Each method was then made self-consistent at that one structure and spin, from HSE06's orbitals. The contact term includes VASP's perturbative term for the core's polarisation at N and O, which VASP finds with a GGA's potential in every method. It leaves out the frozen core's polarisation at Sn. No zero-field splitting is given, since this method can't give one for spins on heavier atoms or on separate anions. The calculation is scalar-relativistic, with no spin–orbit coupling, and so has no g shift and no orbital term. It has no vibrations either. Nuclear spins, moments and abundances are from EasySpin's table, after Stone (IAEA INDC(NDS)-0658 and 0650).", "lab_check": "For nuclei other than transition-metal guests' own, the method passed its check against 73 measured couplings of 45 centres: HSE06's median error in a coupling's size was 7%, with 65 within 30%. DD-PBE0's was 7%, r²SCAN's 10% and PBEsol's 19%. HSE06's median error in 16 measured quadrupole couplings' sizes was 8%, and 58 of 71 centres had the point group of their source's model. Signs weren't checked, and many of the measured values were read from abstracts or from others' tables. Another 8 measured centres have no finished calculation.", "known_error": "In tests in HSE06 on a few centres, the largest coupling of the atom with the most spin changed by up to 7% in a cell twice as large (5 centres, in SiC, AlN, Si₃N₄ and HfO₂), by up to 3% with a higher cutoff and finer grids (9 centres), and by under 1% when relaxed further (10). In the first two of those tests, weaker couplings changed by up to 11% and 6%. All of those were at the Γ point. For five more centres in smaller cells of InGaZnO₄, In₂O₃ and ZnO, three of them at a mean-value point, the higher cutoff and finer grids changed none by over 4%. In narrower gaps the spin reaches further, and the errors are larger: for Se⁺ in Si, in PBEsol, 512 sites on a mesh changed the nearest Si's coupling by about 20%, and a weaker one by over a factor of two. Each PAW file was tested on a few small radicals or free ions, against all-electron X2C in PySCF in the same functional, with the coupling's operator by our own code. Each isotope below has VASP's error in a for the worst test with s-like spin, and for the worst with pure p or d spin, whose a comes from polarisation alone, where there was such a test. Those errors are percentages of the all-electron HSE06 value, and a positive one lies on the side away from zero. With p or d spin, much of r²SCAN's and PBEsol's difference from HSE06 in a is this error in the core's treatment, so b and the atoms' spins compare the functionals more fairly. The field gradients weren't tested in that way. Quadrupole couplings of B, Zn, Ga, Ge and In may be somewhat off. Searching 61 defects again, with three times the random moves, found a lower state at 7 of their 183 stable charges (4%).", "definitions": "Couplings are for H = S·A·I, with the state's whole spin S, and include the sign of the isotope's magnetic moment. The isotropic part a is the contact term. The axial part b is half of the dipolar principal value of largest size, so an axial tensor has a + 2b along its axis and a − b across it. At g = 2, 28.0 MHz splits a line by 1 mT. Vzz is the electric field gradient's principal value of largest size, and η is |Vxx − Vyy|/|Vzz|. In the methods other than HSE06, b and Vzz are from the principal values whose axes lie nearest to HSE06's. An atom's spin is the net spin, in electrons, of all the space that is nearer to it than to any other atom, so a vacancy's is shared among its neighbours. The parts by angular momentum are those within its PAW sphere, which misses much of a diffuse orbital and can take in some of a neighbour's. Places are in Å from the defect's middle. They and the axes are in the Cartesian frame of the primitive cell below. A small v is a vacancy.", "structure_in_HSE06": {"in_words": "One N lies on a 3-fold site of O, with 3 Sn at 2.10 to 2.11 Å and 1 O at 2.67 Å. One N lies on a 3-fold site of O, with 3 Sn at 2.10 to 2.11 Å and 1 O at 2.66 Å. Those two atoms are 3.44 Å apart.", "atoms_as_element_x_y_z_spin": ["N -0.94 1.44 0.00 0.94", "N 0.94 -1.44 0.00 0.94", "Sn -2.44 -0.04 0.00 0.00", "Sn 2.44 0.04 0.00 0.00", "Sn -0.02 -2.40 -1.62 -0.01", "Sn 0.02 2.40 1.62 -0.01", "Sn -0.02 -2.40 1.62 -0.01", "Sn 0.02 2.40 -1.62 -0.01", "O -0.94 -3.33 0.00 0.00", "O 0.94 3.33 0.00 0.00"]}, "spin_on_all_atoms_by_element": {"HSE06": {"N": 1.88, "O": 0.16, "Sn": -0.03}, "DD-PBE0": {"N": 1.87, "O": 0.16, "Sn": -0.03}, "r²SCAN": {"N": 1.84, "O": 0.2, "Sn": -0.04}, "PBEsol": {"N": 1.7, "O": 0.33, "Sn": -0.03}}, "isotopes": {"¹⁴N": {"I": "1", "γ/2π_MHz/T": 3.078, "Q_barn": 0.02044, "natural_abundance_percent": 99.632, "tests_on_radicals": {"with s-like spin": {"all_electron_a_in_HSE06_MHz": 127, "VASP's_error_percent": {"HSE06": 2, "r²SCAN": 13, "PBEsol": 5}}, "with pure p spin": {"all_electron_a_in_HSE06_MHz": 26.2, "VASP's_error_percent": {"HSE06": 6, "r²SCAN": 67, "PBEsol": 22}}, "VASP's_error_in_b_in_HSE06_percent": 3}}, "¹¹⁹Sn": {"I": "1/2", "γ/2π_MHz/T": -15.966, "natural_abundance_percent": 8.59, "tests_on_radicals": {"with s-like spin": {"all_electron_a_in_HSE06_MHz": -4108, "VASP's_error_percent": {"HSE06": -2, "r²SCAN": -3, "PBEsol": 4}}, "with pure p spin": {"all_electron_a_in_HSE06_MHz": -1134, "VASP's_error_percent": {"HSE06": -9, "r²SCAN": -22, "PBEsol": 8}}, "VASP's_error_in_b_in_HSE06_percent": 0}}, "¹⁷O": {"I": "5/2", "γ/2π_MHz/T": -5.774, "Q_barn": -0.0256, "natural_abundance_percent": 0.038, "tests_on_radicals": {"with s-like spin": {"all_electron_a_in_HSE06_MHz": -275, "VASP's_error_percent": {"HSE06": 3, "r²SCAN": 15, "PBEsol": 6}}, "with pure p spin": {"all_electron_a_in_HSE06_MHz": -58.8, "VASP's_error_percent": {"HSE06": 5, "r²SCAN": 69, "PBEsol": 19}}, "VASP's_error_in_b_in_HSE06_percent": 2}}}, "about_the_shells": "No symmetry was imposed on the runs. The approximate point group has those of the crystal's operations that keep the nearby atoms within 0.07 Å (0.2 Å in a flexible network, if its bonds match), and the main spins and their couplings within 15%, in HSE06 or on a mesh if one was run. Spins and tensors are averaged over it, since the supercell and its k-point often have less symmetry than the defect. Where they split like nuclei by more than that, the group found is too low. A shell is the nuclei of one element that lie about as far from the defect's middle and whose principal values match within about 5% of the largest, by symmetry or by chance. Its values are their mean, and its place, neighbours and axis are those of one of them. Only the defect's own atoms, those with the most spin and the most strongly coupled are given, and none that lies nearly as close to the defect's image in the next cell. The values are for one frozen structure, whose spin can be gathered on fewer atoms than ESR finds. A real centre that hops or tunnels between like distortions shows their average, and one on another of the host's sites may differ.", "approximate_point_group": "C2h", "shells": [{"nucleus": "¹⁴N", "count": 2, "role": "the defect's own and the one with the most spin in HSE06", "place_Å": "-0.94 1.44 0.00", "neighbours": "3 Sn at 2.10 to 2.11 Å", "spin_on_each_atom": {"HSE06": 0.938, "DD-PBE0": 0.937, "r²SCAN": 0.919, "PBEsol": 0.852}, "spin_in_its_sphere_in_HSE06": {"s": 0.023, "p": 0.586}, "isotropic_a_MHz": {"HSE06": 15.4, "DD-PBE0": 15.2, "r²SCAN": 29.1, "PBEsol": 11.5}, "core's_part_of_a_in_HSE06_MHz": -21.4, "axial_b_MHz": {"HSE06": 20.7, "DD-PBE0": 20.8, "r²SCAN": 20.7, "PBEsol": 18.8}, "principal_values_in_HSE06_MHz": [56.9, -5.45, -5.24], "axis_of_b_in_HSE06": "-0.70 0.71 0.00", "quadrupole_coupling_eQVzz/h_MHz": {"HSE06": 4.35, "DD-PBE0": 4.36, "r²SCAN": 4.25, "PBEsol": 3.61}, "η_in_HSE06": 0.11}, {"nucleus": "¹¹⁹Sn", "count": 4, "place_Å": "-0.02 -2.40 1.62", "from_the_nearest_atom_with_the_most_spin_Å": 2.11, "neighbours": "5 O at 2.04 to 2.08 Å and 1 N at 2.11 Å", "spin_on_each_atom": {"HSE06": -0.005, "DD-PBE0": -0.005, "r²SCAN": -0.007, "PBEsol": -0.005}, "spin_in_its_sphere_in_HSE06": {"s": -0.008, "p": -0.009, "d": 0.002, "f": 0.004}, "isotropic_a_MHz": {"HSE06": 176, "DD-PBE0": 173, "r²SCAN": 187, "PBEsol": 178}, "axial_b_MHz": {"HSE06": 4.97, "DD-PBE0": 4.91, "r²SCAN": 5.32, "PBEsol": 3.9}, "principal_values_in_HSE06_MHz": [186, 171, 171], "axis_of_b_in_HSE06": "-0.55 -0.52 0.65"}, {"nucleus": "¹¹⁹Sn", "count": 2, "place_Å": "2.44 0.04 0.00", "from_the_nearest_atom_with_the_most_spin_Å": 2.1, "neighbours": "5 O at 2.03 to 2.08 Å and 1 N at 2.10 Å", "spin_on_each_atom": {"HSE06": -0.005, "DD-PBE0": -0.005, "r²SCAN": -0.006, "PBEsol": -0.004}, "spin_in_its_sphere_in_HSE06": {"s": -0.007, "p": -0.008, "d": 0.001, "f": 0.003}, "isotropic_a_MHz": {"HSE06": 155, "DD-PBE0": 153, "r²SCAN": 163, "PBEsol": 152}, "axial_b_MHz": {"HSE06": 4.46, "DD-PBE0": 4.41, "r²SCAN": 4.84, "PBEsol": 3.37}, "principal_values_in_HSE06_MHz": [164, 152, 149], "axis_of_b_in_HSE06": "0.71 0.71 0.00"}, {"nucleus": "¹¹⁹Sn", "count": 2, "place_Å": "2.39 4.77 0.00", "from_the_nearest_atom_with_the_most_spin_Å": 4.71, "neighbours": "6 O at 2.04 to 2.07 Å", "spin_on_each_atom": {"HSE06": -0.001, "DD-PBE0": -0.001, "r²SCAN": -0.001, "PBEsol": -0.001}, "spin_in_its_sphere_in_HSE06": {"s": -0.001}, "isotropic_a_MHz": {"HSE06": 11.6, "DD-PBE0": 11.5, "r²SCAN": 15.3, "PBEsol": 17.1}, "axial_b_MHz": {"HSE06": 0.28, "DD-PBE0": 0.28, "r²SCAN": 0.33, "PBEsol": 0.28}, "principal_values_in_HSE06_MHz": [12.2, 11.3, 11.3], "axis_of_b_in_HSE06": "0.76 0.65 0.00"}, {"nucleus": "¹¹⁹Sn", "count": 4, "place_Å": "-2.38 0.00 3.20", "from_the_nearest_atom_with_the_most_spin_Å": 3.79, "neighbours": "6 O at 2.06 to 2.07 Å", "spin_on_each_atom": {"HSE06": 0.0, "DD-PBE0": 0.0, "r²SCAN": 0.0, "PBEsol": 0.0}, "isotropic_a_MHz": {"HSE06": 6.51, "DD-PBE0": 6.46, "r²SCAN": 8.8, "PBEsol": 9.04}, "axial_b_MHz": {"HSE06": -0.57, "DD-PBE0": -0.58, "r²SCAN": -0.59, "PBEsol": -0.58}, "principal_values_in_HSE06_MHz": [7.29, 6.86, 5.36], "axis_of_b_in_HSE06": "-0.59 0.35 0.73"}, {"nucleus": "¹⁷O", "count": 4, "place_Å": "-1.48 -0.94 1.60", "from_the_nearest_atom_with_the_most_spin_Å": 2.92, "neighbours": "3 Sn at 2.06 to 2.08 Å", "spin_on_each_atom": {"HSE06": 0.02, "DD-PBE0": 0.02, "r²SCAN": 0.024, "PBEsol": 0.035}, "spin_in_its_sphere_in_HSE06": {"s": 0.001, "p": 0.017}, "isotropic_a_MHz": {"HSE06": -1.59, "DD-PBE0": -1.58, "r²SCAN": -1.88, "PBEsol": -0.51}, "core's_part_of_a_in_HSE06_MHz": 1.39, "axial_b_MHz": {"HSE06": -1.79, "DD-PBE0": -1.79, "r²SCAN": -2.21, "PBEsol": -2.73}, "principal_values_in_HSE06_MHz": [-5.17, 0.55, -0.17], "axis_of_b_in_HSE06": "0.75 0.33 -0.57", "quadrupole_coupling_eQVzz/h_MHz": {"HSE06": 6.34, "DD-PBE0": 6.32, "r²SCAN": 6.0, "PBEsol": 5.96}, "η_in_HSE06": 0.11}, {"nucleus": "¹⁷O", "count": 4, "place_Å": "1.46 -3.85 1.60", "from_the_nearest_atom_with_the_most_spin_Å": 2.93, "neighbours": "3 Sn at 2.06 to 2.07 Å", "spin_on_each_atom": {"HSE06": 0.012, "DD-PBE0": 0.012, "r²SCAN": 0.015, "PBEsol": 0.02}, "spin_in_its_sphere_in_HSE06": {"p": 0.01}, "isotropic_a_MHz": {"HSE06": -1.31, "DD-PBE0": -1.29, "r²SCAN": -1.46, "PBEsol": -0.55}, "core's_part_of_a_in_HSE06_MHz": 0.83, "axial_b_MHz": {"HSE06": -1.24, "DD-PBE0": -1.25, "r²SCAN": -1.47, "PBEsol": -1.77}, "principal_values_in_HSE06_MHz": [-3.79, -0.12, -0.01], "axis_of_b_in_HSE06": "0.03 0.86 -0.52", "quadrupole_coupling_eQVzz/h_MHz": {"HSE06": 6.49, "DD-PBE0": 6.47, "r²SCAN": 6.2, "PBEsol": 6.26}, "η_in_HSE06": 0.08}, {"nucleus": "¹⁷O", "count": 2, "place_Å": "-0.94 -3.33 0.00", "from_the_nearest_atom_with_the_most_spin_Å": 2.66, "neighbours": "3 Sn at 2.04 to 2.08 Å", "spin_on_each_atom": {"HSE06": 0.0, "DD-PBE0": 0.0, "r²SCAN": 0.001, "PBEsol": 0.007}, "spin_in_its_sphere_in_HSE06": {"s": -0.001}, "isotropic_a_MHz": {"HSE06": 2.86, "DD-PBE0": 2.81, "r²SCAN": 2.9, "PBEsol": 2.61}, "core's_part_of_a_in_HSE06_MHz": 0.07, "axial_b_MHz": {"HSE06": -0.59, "DD-PBE0": -0.59, "r²SCAN": -0.76, "PBEsol": -1.13}, "principal_values_in_HSE06_MHz": [3.69, 3.21, 1.68], "axis_of_b_in_HSE06": "-0.69 0.73 0.00", "quadrupole_coupling_eQVzz/h_MHz": {"HSE06": 6.26, "DD-PBE0": 6.24, "r²SCAN": 5.95, "PBEsol": 5.96}, "η_in_HSE06": 0.07}], "agreement_between_methods": {"about": "Each is against HSE06. The overlap is 1 − Σ|s − s′|/Σ(|s| + |s′|) over all atoms, and is 1 where their spins are the same. The counts and the mean are over the shells above that have a principal value of 5 MHz or more in HSE06, and the mean is of the changes' sizes, in the principal value whose axis lies nearest to that of HSE06's largest. DD-PBE0 has nearly HSE06's share of exact exchange in this host, so their agreement is little test.", "DD-PBE0": {"overlap_of_the_atoms'_spins": 1.0, "shells_with_the_same_sign_of_a": "6 of 6", "same_strongest_shell": true, "mean_change_in_the_largest_principal_value_percent": 1}, "r²SCAN": {"overlap_of_the_atoms'_spins": 0.98, "shells_with_the_same_sign_of_a": "6 of 6", "same_strongest_shell": true, "mean_change_in_the_largest_principal_value_percent": 20}, "PBEsol": {"overlap_of_the_atoms'_spins": 0.92, "shells_with_the_same_sign_of_a": "6 of 6", "same_strongest_shell": true, "mean_change_in_the_largest_principal_value_percent": 19}}, "host_crystal": {"space_group": "P4_2/mnm", "primitive_cell_Å": ["0.0000 0.0000 3.2007", "4.7596 0.0000 0.0000", "0.0000 4.7596 0.0000"], "supercell_matrix": [[-2, 2, -1], [2, -1, -2], [-2, -2, 1]], "nearest_image_Å": 12.4}, "run_times": ["a rough start in PBEsol or PBEsol+U, an HSE06 relaxation, and the couplings in HSE06 and then in the three other methods, in VASP (120 atoms): 4,041 s on 16 vCPUs (Intel Xeon)."]}